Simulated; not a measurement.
{"formula": "Zr3Cu4Zn4", "space_group": "C2/m", "property": "plasma frequency and Fermi velocity", "method": {"name": "r²SCAN", "program": "The DFT code and BoltzTraP2 26.3.1", "known_error": "In our tests on 28 metals, its plasma frequencies missed the measured ones by 13% in the median and were mostly too high, most of all in the magnets Fe and FeSn, at 1.7 and 2.6 times the measured."}, "notes": ["BoltzTraP2 interpolated the bands from 2496 irreducible k-points. The sums over the Fermi surface are at 300 K, without spin–orbit coupling. The plasma frequency is Drude's, unscreened. All electrons are taken to have one mean free path λ, which isn't calculated. Correlations that make electrons heavier are left out."], "values": {"plasma_frequency_eV": 3.1, "rms_fermi_velocity_1e5_m_per_s": 2.96, "resistivity_times_mean_free_path_1e-16_ohm_m2": 16.4, "lowest_plasma_frequency_eV": 2.56, "highest_plasma_frequency_eV": 3.35, "resistivity_times_mean_free_path_along_best_axis_1e-16_ohm_m2": 13.6, "resistivity_times_mean_free_path_along_worst_axis_1e-16_ohm_m2": 22.9}, "structure": {"cell": {"a": 9.58, "b": 4.291, "c": 8.356, "beta": 95.44}, "sites": [["Zr", "2a", 0, 0, 0], ["Zr", "4i", 0.1871, 0, 0.7128], ["Cu", "4i", 0.3744, 0, 0.4833], ["Cu", "4i", 0.4829, 0, 0.7696], ["Zn", "4i", 0.1206, 0, 0.3443], ["Zn", "4i", 0.3086, 0, 0.0411]], "relaxed_in": "r²SCAN", "starting_structure": "a calculated one from the Alexandria database"}, "ground_state": {"method": "r²SCAN", "program": "dft", "energy_above_hull_meV_per_atom": 77, "magnetic_order": "none"}, "notes_on_the_results": {"notes": ["The plasma frequency is 3.35 eV along b, 3.32 at 3° from [10−1] and 2.56 at 10° from [101], with a root mean square of 3.10. On their own k-mesh, these sums have 0.65 states per eV and atom at the Fermi level.", "The resistivity times λ is 13.6 × 10⁻¹⁶ Ω m² along b, 15.2 along [10−1] and 22.9 at 8° from [101], with a harmonic mean of 16.4."]}, "run_times": {"this_property": ["r²SCAN single point with band energies, 8 runs (11 atoms, 288 k-points): from 14 s (bands at 128 k-points) to 52 s (bands at 348 k-points) on 16 vCPUs (Intel Xeon), summing to 4.1 min.", "BoltzTraP2, band interpolation and Boltzmann transport, 4 runs (11 atoms, 6 bands): from 3 s (128 irreducible k-points) to 25 s (2,496 irreducible k-points) on 4 vCPUs (Intel Xeon), summing to 36 s.", "Together these used 69 vCPU-minutes."]}}